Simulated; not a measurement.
{"formula": "C8H14CoO12", "space_group": "P-1", "property": "relaxed structure and formation energy", "method": {"name": "r²SCAN+U+rVV10 (U = 2.3 eV on Co)", "program": "dft", "known_error": "On molecular and organic crystals with hydrogen in our tests, none with a Hubbard U, it put 14 formation energies 0.1 eV per atom below their measured enthalpies, and made volumes 5% too small, on average. Its competing phases and elements may have used any of our builds. Put on one zero, their energies agreed within 0.13 meV per atom in nine of ten, but about one magnetic run in fifty ended in another state."}, "notes": ["DFT took every step of the relaxation. No distortion of lower symmetry was looked for, except any that an order of spins or orbitals brings, so the crystal may be unstable against one.", "The hull is built from a list of measured and predicted phases of these elements, in the same method. Most of those were relaxed by a learned potential and then loosely by DFT, which in a few left the potential's cell as it was.", "The energies of the metals with a U, and of O₂, F₂ and Cl₂, each have a shift that is fitted to measured formation enthalpies.", "The formation energy leaves out zero-point energy, which matters with so much hydrogen.", "An organic compound can lie far above the hull and still keep, since its bonds change only over high barriers.", "The groups are judged by their atoms' distances, and leave out bonds to metals.", "A label such as H1 counts that element's sites, in the structure's order.", "The formation energy is relative to Co's fitted energy, H₂ molecules, graphite and O₂'s fitted energy.", "Our list of phases has no other structure of this formula, so none was compared.", "In our tests on oxides, the gap in r²SCAN with a U missed measured ones by 0.5 eV on average, and was about as often too wide as too narrow.", "r²SCAN+U+rVV10 can choose the wrong magnetic order, or give one to a crystal that really has none."], "caution": "Some of these results are doubtful; see the notes after them.", "structure": {"cell": {"a": 5.053, "b": 7.164, "c": 9.045, "alpha": 107.29, "beta": 106.59, "gamma": 90.17}, "sites": [["Co", "1a", 0, 0, 0], ["H", "2i", 0.2069, 0.7484, 0.2969], ["H", "2i", 0.2127, 0.3475, 0.013], ["H", "2i", 0.2887, 0.3867, 0.5394], ["H", "2i", 0.3382, 0.7353, 0.0303], ["H", "2i", 0.3216, 0.3247, 0.1881], ["H", "2i", 0.3542, 0.9151, 0.5763], ["H", "2i", 0.5182, 0.9321, 0.1379], ["C", "2i", 0.0223, 0.8256, 0.654], ["C", "2i", 0.0774, 0.7252, 0.3683], ["C", "2i", 0.1596, 0.8221, 0.528], ["C", "2i", 0.1696, 0.4151, 0.7328], ["O", "2i", 0.1429, 0.9391, 0.7947], ["O", "2i", 0.2018, 0.486, 0.8799], ["O", "2i", 0.2031, 0.2786, 0.3808], ["O", "2i", 0.2536, 0.2526, 0.0732], ["O", "2i", 0.3369, 0.86, 0.1123], ["O", "2i", 0.3456, 0.465, 0.6671]], "relaxed_in": "r²SCAN+U+rVV10 (U = 2.3 eV on Co)", "before_relaxation": {"source": "a measured one from the Crystallography Open Database", "space_group": "P-1", "cell": {"a": 5.222, "b": 7.332, "c": 9.229, "alpha": 109.12, "beta": 104.38, "gamma": 93.22}, "sites": [["Co", "1a", 0, 0, 0], ["H", "2i", 0.218, 0.746, 0.3071], ["H", "2i", 0.221, 0.3467, 0.0184], ["H", "2i", 0.286, 0.376, 0.5372], ["H", "2i", 0.309, 0.7386, 0.0246], ["H", "2i", 0.333, 0.3339, 0.182], ["H", "2i", 0.359, 0.9124, 0.5832], ["H", "2i", 0.498, 0.9331, 0.1286], ["C", "2i", 0.0229, 0.8285, 0.6548], ["C", "2i", 0.0835, 0.726, 0.373], ["C", "2i", 0.1643, 0.8216, 0.5317], ["C", "2i", 0.1673, 0.4088, 0.7304], ["O", "2i", 0.1406, 0.9394, 0.7948], ["O", "2i", 0.1986, 0.4751, 0.8753], ["O", "2i", 0.2036, 0.2716, 0.3828], ["O", "2i", 0.247, 0.2603, 0.0769], ["O", "2i", 0.3182, 0.8675, 0.0991], ["O", "2i", 0.3426, 0.4569, 0.6672]]}}, "values": {"formation_energy_eV_per_atom": -0.867, "energy_above_hull_meV_per_atom": 120, "band_gap_eV": 2.19, "gap_is_direct": false, "least_direct_gap_eV": 2.28, "density_g_per_cm3": 2.01, "volume_Å3_per_atom": 8.52, "magnetic_order": "ferromagnetic", "kind_of_order_is_decided_in_this_method": false, "net_moment_μB_per_formula_unit": 3.0, "covalent_groups_of_non_metals_per_formula_unit": {"C4H3O4": 2, "H2O": 4}, "dimensions_of_bonding": 0, "is_polar": false, "nearest_neighbours_Å": {"H–O": 0.97, "H–C": 1.09, "C–O": 1.24, "Co–O": 2.04}, "neighbours": {"Co": "6 O (2 at 2.04, 2 at 2.11 and 2 at 2.14 Å) [CoO₆ octahedron, angles 83 to 97°]", "H1 and H6": "1 C at 1.09 Å", "H2, H4 and H7": "1 O at 0.98 Å, facing 1 O at 1.76 to 1.88 Å (O–H···O 158 to 174°)", "H3": "2 O at 1.07 and 1.35 Å (175° apart)", "H5": "1 O at 0.97 Å, facing 1 O at 2.09 Å (O–H···O 134°)", "C1 and C4": "2 O at 1.24 to 1.30 Å (121 to 123° apart) and 1 C at 1.48 to 1.49 Å", "C2 and C3": "1 H at 1.09 Å and 2 C at 1.34 to 1.49 Å (C–C–C 130°)", "O1": "1 C at 1.26 Å and 1 Co at 2.11 Å (C–O–Co 127°)", "O2": "1 C at 1.24 Å", "O3": "1 C at 1.27 Å and 1 H at 1.35 Å", "O4 and O5": "2 H at 0.97 to 0.98 Å (105 to 108° apart) and 1 Co at 2.04 to 2.14 Å", "O6": "1 H at 1.07 Å and 1 C at 1.30 Å"}, "lowest_mixture_of_other_formulas": [{"formula": "H2O", "space_group": "R-3", "share_of_atoms": 0.6, "formation_energy_eV_per_atom": -1.085, "structure_is_from": "the Materials Project"}, {"formula": "C", "share_of_atoms": 0.171}, {"formula": "CoCO3", "space_group": "R-3c", "share_of_atoms": 0.143, "formation_energy_eV_per_atom": -1.506, "structure_is_from": "the Materials Project"}, {"formula": "CO2", "space_group": "Pa-3", "share_of_atoms": 0.086, "formation_energy_eV_per_atom": -1.419, "structure_is_from": "the Materials Project"}], "energy_above_that_mixture_meV_per_atom": 120}, "measured": ["Measured at 298 K: a = 5.222 Å, b = 7.332 Å, c = 9.229 Å, α = 109.12°, β = 104.38° and γ = 93.22° (Pinto et al., Acta crystallographica. Section C, Structural chemistry, 2024; COD 2312570). The relaxed volume is 6.7% smaller. In the measured cell, the relaxed fractional coordinates put every atom within 0.17 Å of its measured place.", "Measured: volume 9.14 Å³/atom (298 K, diffraction)."], "notes_on_the_results": {"notes": ["Another state ties with parallel spins, which are shown by convention.", "The lowest orders that were compared lie within 1 meV per magnetic atom of each other, so in this method the crystal would order only below about 10 K, if at all, unless other pairs of spins couple more strongly.", "Its volume ends 7% smaller than in the measured structure from which it began. The calculation leaves out thermal and zero-point expansion.", "The strongest bonds, judged by their lengths, form separate CoH₁₄C₈O₁₂ groups, and the shortest contact between those is H–O at 1.76 Å. Between atoms other than H it is O–O at 2.72 Å.", "Started from a learned potential's guess instead, DFT ends with 4 of the 35 atoms over 0.15 Å from the places that are given, by up to 0.32 Å for H, in a cell that is strained by up to 3%. That is 6 meV higher for all 35 atoms together, though on another k-mesh.", "The magnetic order is undecided, since the lowest states are too close to rank with confidence.", "Occupations of the d shells' natural orbitals, out of 1 for each spin, with U = 2.3 eV on Co: Co, majority 1.00 × 5 and minority 0.99 × 2, 0.11, 0.10, 0.03.", "The electrons with a U may settle in several states, and this is the lowest that a search found in this cell.", "The band gap is indirect, from the zone-boundary point k = (0.5, −0.5, 0) to Γ. Both edges of the gap belong to the minority spin. The least direct gap within one spin lies at Γ. Here k is in the reciprocal axes of the conventional cell."]}, "run_times": {"relaxation_and_ground_state": ["The learned potential PET-OMat, first guess at the structure, which DFT may not use (35 atoms): 19 s on 4 vCPUs (AMD EPYC).", "r²SCAN+U+rVV10 single point, 40 runs: from 8 s (35 atoms, 45 k-points, spin-polarised) to 41 s (70 atoms, 24 k-points, spin-polarised, light settings) on 16 vCPUs (AMD EPYC), summing to 13 min.", "r²SCAN+U+rVV10 search for the lowest filling of the orbitals, 4 runs (35 atoms, 12 k-points, spin-polarised, light settings): 24 s to 2.8 min each on 16 vCPUs (AMD EPYC), summing to 5.2 min.", "r²SCAN+U+rVV10 relaxation, 10 runs (spin-polarised): from 22 s (35 atoms, 24 k-points, 5 steps) to 2.4 min (70 atoms, 72 k-points, 2 steps) on 16 vCPUs (AMD EPYC), summing to 11 min.", "r²SCAN+U+rVV10 single point with band energies, 2 runs (35 atoms, 160 k-points, spin-polarised): 32 s (bands at 29 k-points) and 45 s (bands at 149 k-points) on 16 vCPUs (AMD EPYC).", "Together these used 8.0 vCPU-hours."]}}